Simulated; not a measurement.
{"formula": "CdSiAs2", "space_group": "I-42d", "property": "lattice thermal conductivity", "of": {"temperature_K": 600}, "method": {"name": "the phonons' Boltzmann equation with three-phonon, four-phonon and isotope scattering, and wave-like tunnelling between branches, on forces from r²SCAN", "program": "The DFT code, phono3py 4.13 and FourPhonon 1.3, with our own scripts for the force constants", "known_error": "In our test of r²SCAN near 300 K on 44 crystals that are bonded in three dimensions, it lay typically 13% above single crystals' measured values and 50% above polycrystals', and one in ten was off by a factor of 2."}, "notes": ["The crystal is taken as perfectly ordered, and any mixing of its elements on one kind of site, as in a solid solution, would usually lower the conductivity, and greatly if their masses differ widely.", "The conductivity is a mean over directions, for the perfect lattice as it is at 0 K, whether or not that survives to this temperature.", "The force constants were fitted to the forces in 140 randomly displaced supercells, with Born charges found by perturbation theory with r²SCAN.", "The strongest bonds set the cubic forces' share, which says little of a loosely held atom.", "The carriers' medians are weighted by the heat that each mode carries, and that of the free path needn't be the product of the other two. These medians follow whichever modes still carry the heat, so more scattering can raise them.", "Branches are counted from the lowest at each wavevector.", "The phonons' mesh has 1,210 wavevectors, and a listed mode's share of the heat is that of all its equivalent wavevectors together. The modes nearest Γ also stand for the longer waves that the mesh misses, so their shares, and those of the lowest frequencies, depend on the mesh. The four-phonon rates are sampled at random, so the lifetime and share of a mode that is scattered mostly that way can be far off.", "Tunnelling between branches is in the conductivity, and is left out of the shares of the heat and of the medians. Tunnelling isn't calculated again for any figure in grains, with one isotope or without four-phonon scattering.", "The grains' walls are taken to scatter every phonon.", "Wavevectors q are in the reciprocal axes of the conventional cell."], "structure": {"cell": {"a": 5.918, "c": 10.934}, "sites": [["Cd", "4a", 0, 0, 0], ["Si", "4b", 0, 0, 0.5], ["As", "8d", 0.2905, 0.25, 0.125]], "relaxed_in": "r²SCAN", "starting_structure": "a calculated one from the Materials Project"}, "values": {"conductivity_W_per_m_K": 3.4, "conductivity_by_axis_W_per_m_K": {"a": 3.5, "b": 3.5, "c": 3.1}, "isotopically_pure_conductivity_W_per_m_K": 3.4, "conductivity_in_100_nm_grains_W_per_m_K": 1.8, "lattice_thermal_diffusivity_mm2_per_s": 2.0, "isochoric_heat_capacity_MJ_per_m3_K": 1.69, "heat_carriers": {"median_free_path_nm": 100, "median_speed_km_per_s": 2.3, "median_lifetime_ps": 36, "percent_of_heat_capacity_that_carries_half_the_heat": 0.32}, "frequency_below_which_heat_is_carried_cm-1": {"50%": 31, "90%": 95}, "percent_of_heat_by_frequency_cm-1": {"0 to 20": 21, "20 to 40": 46, "40 to 60": 13, "60 to 80": 9, "80 to 100": 2, "100 to 120": 2, "120 to 140": 3, "over 140": 5}, "percent_of_heat_by_branch": {"1": 30, "2": 27, "3": 21, "4": 3, "5": 6, "6": 3, "7 to 24": 10}, "modes_that_carry_the_most_heat": [{"branch": 3, "at": "q = (1/11, 0, 0)", "equivalent_wavevectors": 4, "frequency_cm-1": 23, "speed_km_per_s": 4.5, "lifetime_ps": 84, "percent_of_heat": 6.3}, {"branch": 2, "at": "q = (1/11, 0, 0)", "equivalent_wavevectors": 4, "frequency_cm-1": 15, "speed_km_per_s": 2.8, "lifetime_ps": 210, "percent_of_heat": 6.3}, {"branch": 1, "at": "q = (1/11, 0, 1/5)", "equivalent_wavevectors": 8, "frequency_cm-1": 16, "speed_km_per_s": 2.0, "lifetime_ps": 160, "percent_of_heat": 4.6}, {"branch": 3, "at": "q = (1/11, 0, 1/5)", "equivalent_wavevectors": 8, "frequency_cm-1": 37, "speed_km_per_s": 4.2, "lifetime_ps": 34, "percent_of_heat": 4.4}, {"branch": 3, "at": "q = (0, 0, 1/5)", "equivalent_wavevectors": 2, "frequency_cm-1": 25, "speed_km_per_s": 4.0, "lifetime_ps": 110, "percent_of_heat": 4.1}, {"branch": 1, "at": "q = (1/11, 1/11, 0)", "equivalent_wavevectors": 4, "frequency_cm-1": 16, "speed_km_per_s": 2.2, "lifetime_ps": 200, "percent_of_heat": 3.1}, {"branch": 1, "at": "q = (1/11, 0, 0)", "equivalent_wavevectors": 4, "frequency_cm-1": 14, "speed_km_per_s": 2.7, "lifetime_ps": 120, "percent_of_heat": 3.1}, {"branch": 3, "at": "q = (1/11, 1/11, 0)", "equivalent_wavevectors": 4, "frequency_cm-1": 34, "speed_km_per_s": 4.5, "lifetime_ps": 38, "percent_of_heat": 2.5}], "heat_capacity_weighted_anharmonic_linewidth_percent_of_frequency": 2.3, "cubic_forces_at_classical_thermal_displacements_percent_of_harmonic": 25, "four_phonon_percent_of_heat_carrying_phonons_scattering": 24, "tunnelling_percent_of_conductivity": 4}, "ground_state": {"method": "r²SCAN", "program": "dft", "energy_above_hull_meV_per_atom": 0, "magnetic_order": "none"}, "notes_on_the_results": {"notes": ["The conductivity would be 33% higher without four-phonon scattering, and 1% lower in the relaxation-time approximation.", "Our own correction for the longest sound waves, which phono3py's mesh samples poorly, gives 17% of the conductivity.", "A separate calculation of its harmonic spectrum, by frozen waves, found no imaginary mode at its own wavevectors.", "The remaining notes are on the crystal's structure and ground state.", "At its size, the gap in r²SCAN is typically 20 to 40% too narrow, by our tests, and can be under half the real one."]}, "run_times": {"this_property": ["Drawing of randomly displaced supercells: 1 s on 4 vCPUs (AMD EPYC).", "r²SCAN single point, 76 runs: from 9 s (32 atoms, 12 k-points) to 33 s (40 atoms, 9 k-points) on 16 vCPUs, summing to 20 min.", "r²SCAN single point, 68 runs: from 12 s (24 atoms, 9 k-points) to 46 s (40 atoms, 6 k-points) on 4 vCPUs (AMD EPYC), summing to 27 min.", "r²SCAN DFPT permittivity and Born charges with their ground state, 2 runs (8 atoms): 1.8 min (147 k-points, 256-point k-mesh for the field's response in a reduced basis) and 22 min (432 k-points, 1,344-point k-mesh for the field's response in a reduced basis) on 16 vCPUs.", "phono3py and FourPhonon, phonon Boltzmann transport with three-phonon scattering and randomly sampled four-phonon processes, after a fit of force constants to given forces (8 atoms, 1,210 three-phonon q-points): 3.4 min on 16 vCPUs (AMD EPYC).", "Together these used 14 vCPU-hours."]}}